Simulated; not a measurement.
{"material": "amorphous Ge₂₅Sb₁₆Se₅₉", "nominal_atomic_percent": {"Ge": 25.0, "Sb": 16.0, "Se": 59.0}, "how_its_cells_were_made": "A learned potential (a NEP) cooled 6 melts of about 100 atoms (starting temperature 1200 K) at 0.7 K/ps, under 0.3 GPa, and another, PET-MAD, annealed them. VASP, in r²SCAN+rVV10 without spin, then relaxed each glass's atoms and volume at 0 K. The melts were cooled under a load, which was chosen to bring six trial glasses near their measured densities. So fast a quench leaves more disorder than a real glass has, and the composition may really crystallise or unmix.", "cell": "Number 3 of 6. One cell's values scatter about the glass's.", "atoms_in_the_cell": {"Ge": 25, "Sb": 16, "Se": 59}, "structure": {"method": "A learned potential's quench, last relaxed in r²SCAN+rVV10 by our DFT code.", "cubic_cell_side_angstrom": 14.52, "positions_angstrom": {"Ge": [[0.04, 9.46, 10.18], [11.71, 8.78, 8.25], [10.56, 12.4, 3.46], [10.68, 0.35, 6.54], [7.81, 2.14, 2.16], [5.16, 11.42, 2.99], [2.16, 2.99, 6.51], [4.93, 3.46, 4.41], [13.14, 0.99, 12.27], [12.54, 13.96, 0.84], [8.71, 7.01, 7.44], [6.16, 8.86, 14.36], [9.79, 8.34, 0.09], [3.33, 5.82, 1.42], [1.89, 11.15, 4.81], [11.31, 9.72, 11.72], [4.15, 0.81, 7.79], [1.62, 5.7, 4.23], [9.75, 4.45, 4.32], [13.38, 4.69, 6.19], [9.27, 11.07, 6.52], [13.27, 4.39, 12.92], [7.15, 5.23, 9.86], [9.08, 10.88, 11.87], [2.02, 5.03, 13.1]], "Sb": [[6.89, 3.43, 6.59], [13.36, 11.91, 6.11], [10.56, 5.06, 1.79], [4.54, 3.13, 11.38], [3.38, 13.41, 11.1], [7.01, 12.6, 9.89], [5.1, 7.49, 4.12], [2.08, 8.73, 12.88], [0.48, 13.15, 1.8], [0.99, 6.01, 9.53], [3.57, 14.47, 0.41], [13.44, 1.58, 8.99], [8.9, 14.51, 0.97], [6.64, 6.29, 13.31], [5.52, 11.79, 5.75], [8.27, 10.55, 14.43]], "Se": [[2.04, 4.05, 2.67], [1.61, 12.95, 13.98], [11.99, 8.82, 13.83], [6.29, 9.22, 2.45], [2.77, 5.29, 6.3], [13.18, 11.1, 11.14], [11.77, 2.34, 10.9], [6.51, 7.28, 10.9], [2.31, 10.01, 10.54], [5.51, 5.07, 8.17], [3.67, 13.1, 8.5], [14.26, 7.4, 11.34], [0.8, 3.99, 11.25], [11.96, 13.64, 13.08], [3.62, 1.41, 5.45], [12.18, 13.94, 8.3], [13.91, 6.42, 4.69], [2.81, 11.14, 2.63], [7.79, 10.12, 10.04], [6.39, 1.34, 8.13], [10.95, 7.83, 10.27], [3.61, 3.43, 13.88], [9.28, 5.05, 8.91], [2.41, 2.26, 8.74], [5.61, 12.86, 1.16], [1.13, 13.17, 5.81], [10.95, 7.51, 6.46], [8.12, 5.99, 5.2], [13.25, 5.18, 8.51], [8.42, 13.34, 3.26], [2.03, 0.6, 2.38], [5.3, 11.85, 11.73], [5.2, 0.66, 11.72], [12.14, 13.83, 4.6], [5.53, 1.85, 2.58], [0.33, 5.8, 14.47], [7.15, 9.88, 6.48], [14.12, 9.04, 7.9], [0.25, 0.2, 10.74], [9.02, 13.22, 11.44], [2.55, 7.69, 3.26], [4.05, 9.9, 14.16], [11.1, 1.15, 1.71], [3.42, 6.67, 12.08], [9.82, 7.49, 2.31], [11.51, 11.8, 1.41], [10.8, 10.97, 8.33], [9.24, 6.55, 13.16], [3.59, 10.08, 6.15], [5.61, 5.56, 2.53], [7.1, 3.57, 11.62], [8.68, 13.32, 6.71], [14.35, 10.13, 4.36], [11.26, 3.66, 6.01], [8.83, 2.24, 4.31], [0.03, 2.66, 5.59], [10.5, 10.34, 4.61], [8.38, 4.04, 0.83], [14.06, 2.29, 14.0]]}}, "density": {"method": "The volume that VASP's r²SCAN+rVV10 gave after the learned potential's quench.", "known_error": "It was about 4% under the measured density in 32 chalcogenide glasses and films.", "g_per_cm3": 4.57}, "thermal_conductivity": {"method": "Calculated by the harmonic theory of Allen and Feldman, in r²SCAN+rVV10 without spin, by our plane-wave PAW DFT code. That relaxed the cell's atoms again at its volume, to 0.003 eV/Å, and found its force constants by perturbation theory, at 300 eV and Γ. They were interpolated to 4×4×4 wavevectors, with the long-ranged forces of the Born charges. A mode's diffusivity sums its couplings to the others by the heat flux, and we gave that sum's delta function a Gaussian's standard deviation of 0.38 meV, which is four spacings of the lower half of the modes. The modes have Bose–Einstein statistics, and the structure is frozen at every temperature. Anharmonicity, the long free paths of sound waves, any electrons' heat and a film's interfaces are left out.", "known_error": "It usually reads low, and it failed its check on changes. For about 35 chalcogenide glasses and films at room temperature, it gave a median of about 0.75 of the measured value, and 0.6 to 1.15 for eight in ten. Most bulk selenides read about 0.7, as did Ge₂Sb₂Te₅, the best-measured film, while one laboratory's films and two Te-rich glasses mostly read high. It followed the changes among bulk Ge–Ga–Se glasses, but among like tellurides it did worse than assuming none. Other temperatures are unchecked, and many such glasses soften or crystallise below 600 K.", "at_300_k_w_per_m_k": 0.148, "along_x_y_and_z_at_300_k_w_per_m_k": [0.157, 0.13, 0.158], "by_temperature_w_per_m_k": {"100 K": 0.134, "150 K": 0.142, "200 K": 0.145, "250 K": 0.147, "300 K": 0.148, "400 K": 0.149, "500 K": 0.15, "600 K": 0.15}}, "dielectric_response": {"method": "Perturbation theory in r²SCAN+rVV10 by our DFT code, on one shifted k-point, with the ions' part from the harmonic modes at Γ. One soft mode can dominate that part in a cell.", "known_error": "These weren't checked against measurements, and defect levels in a quenched cell's gap can inflate them. In 99 chalcogenide cells the electronic constant was a median 6% above that of a method in VASP, and the static one 9%.", "electronic_dielectric_constant": 8.29, "static_dielectric_constant": 13.3, "mean_born_charges_e": {"Ge": 2.25, "Sb": 2.23, "Se": -1.56}}, "run_times": ["r²SCAN+rVV10 relaxation, perturbation theory with a field and Allen–Feldman sums in our DFT code (100 atoms): 1,211 s on 16 vCPUs (AMD EPYC)."]}